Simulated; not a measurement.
{"formula": "Hf6ZnIn", "space_group": "P4/mmm", "property": "Bader charges", "method": {"name": "r²SCAN, with Bader's analysis of the density", "program": "our DFT code", "known_error": "In our tests on over 100 crystals, our DFT code's and VASP's mean charges of an element differed by 0.01 e in the median, and by about 0.3 e at most, in perchlorates, where our DFT code's match a calculation with all the electrons."}, "notes": ["Sites are numbered by element in the order of the structure's list, and are given only where an element's atoms differ by 0.05 e or more.", "A Bader charge is not an oxidation state: in a salt it's usually smaller, and in an alloy it also counts how the atoms share the space.", "Our own script averages the atoms' charges, and gives any maximum of the density on a bond between two like atoms of a non-metal or metalloid to those atoms.", "Electrons between the atoms, as in an electride, count as an atom's unless the density has a maximum there.", "The values leave out spin–orbit coupling."], "structure": {"cell": {"a": 4.358, "c": 8.676}, "sites": [["Hf", "1a", 0, 0, 0], ["Hf", "1b", 0, 0, 0.5], ["Hf", "4i", 0, 0.5, 0.2427], ["Zn", "1c", 0.5, 0.5, 0], ["In", "1d", 0.5, 0.5, 0.5]], "relaxed_in": "r²SCAN", "starting_structure": "a calculated one from the Alexandria database"}, "values": {"mean_charges_e": {"Hf": 0.41, "Zn": -1.17, "In": -1.31}, "charges_of_unlike_sites_e": {"Hf1": 0.31, "Hf2": 0.49, "Hf3": 0.42}, "mean_basin_volumes_Å3": {"Hf": 19.7, "Zn": 20.9, "In": 25.9}}, "ground_state": {"method": "r²SCAN", "program": "our DFT code", "energy_above_hull_meV_per_atom": 45, "magnetic_order": "none"}, "run_times": {"this_property": ["Our DFT code, r²SCAN single point with Bader charges (8 atoms, 512 k-points): 34 s on 4 vCPUs (AMD EPYC)."]}}